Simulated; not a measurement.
{"formula": "Ir5GaAl4", "space_group": "P4/mmm", "property": "orbital make-up of the electronic states", "method": {"name": "r²SCAN, with Löwdin's projections of the states", "program": "our DFT code", "known_error": "In our tests on 61 crystals, our DFT code and VASP agreed within 0.05 eV on a centre and 1 point on a share nine times in ten, but another choice of orbitals often changes a share by 10 to 60% of itself, and typically moves a centre by 0.1 eV, or by 0.3 for an early metal's d and 0.7 for a metal's p."}, "notes": ["Our DFT code projects the states on free atoms' orbitals, made orthogonal by Löwdin's method, and our own script averages over energy, so counts and shares are approximate.", "A shell's centre is the mean energy of the middle 80% of its filled states, over all its element's atoms, and its marks are the means around their 10% and 90% points. Its count includes its share of the bonds, so a formally empty shell has one too.", "Energies are from the Fermi level, and states are counted down to −12 eV, or −17 for Ga 4s, Ga 4p and Al 3p. A shell may have gaps between its marks, so its centre is a mean and needn't be a level. Weight in a distant band can pull a mark far out, and the centre too.", "Densities of states are of both spins, and are converged to about 5%, except beside narrow peaks and in dips. Those at the Fermi level are averaged over about 0.1 eV, so beside a steep edge they take in its tail.", "The rest of the states lies in shells that aren't named, such as most elements' outer s, or in no orbital, as between the atoms. Most metals' empty p shells aren't projected on, so their neighbours' counts and shares take in part of that weight.", "These states are calculated without spin–orbit coupling, which would split Ir 5d."], "structure": {"cell": {"a": 2.999, "c": 15.003}, "sites": [["Ir", "1a", 0, 0, 0], ["Ir", "2g", 0, 0, 0.1993], ["Ir", "2g", 0, 0, 0.3986], ["Ga", "1d", 0.5, 0.5, 0.5], ["Al", "2h", 0.5, 0.5, 0.0997], ["Al", "2h", 0.5, 0.5, 0.2989]], "relaxed_in": "r²SCAN", "starting_structure": "a calculated one from the Alexandria database"}, "values": {"filled_shells": {"Ir 5d": {"electrons_per_atom": 8.2, "centre_eV": -4.21, "lower_mark_eV": -7.0, "upper_mark_eV": -2.2}, "Ga 4s": {"electrons_per_atom": 1.0, "centre_eV": -9.29, "lower_mark_eV": -11.9, "upper_mark_eV": -6.1}, "Ga 4p": {"electrons_per_atom": 2.2, "centre_eV": -5.96, "lower_mark_eV": -10.2, "upper_mark_eV": -2.5}, "Al 3p": {"electrons_per_atom": 2.1, "centre_eV": -5.83, "lower_mark_eV": -9.7, "upper_mark_eV": -2.4}}, "states_at_the_fermi_level_per_eV_per_atom": 0.21, "mean_states_per_eV_per_atom_in_ranges_from_the_fermi_level": {"−1.5 to 0 eV": 0.13, "−0.3 to 0 eV": 0.15, "0 to 0.3 eV": 0.55, "0 to 1.5 eV": 0.47}, "shares_at_the_fermi_level_percent": {"Ir 5d": 75, "Al 3p": 13, "Ga 4p": 4, "Ga 4s": 1, "the rest": 8}, "states_at_the_fermi_level_per_eV_per_atom_of_its_element": {"Ir 5d": 0.31, "Ga 4s": 0.019, "Ga 4p": 0.076, "Al 3p": 0.064}}, "ground_state": {"method": "r²SCAN", "program": "our DFT code", "energy_above_hull_meV_per_atom": 5, "magnetic_order": "none"}, "notes_on_the_results": {"notes": ["Within 1.5 eV of the Fermi level the density of states, per eV and atom and averaged over about 0.1 eV, is highest (0.92) at +0.30 eV. It stays above half of that from +0.12 to +0.78 eV. Within 1.5 eV of the Fermi level it is lowest (0.088) at −0.40 eV."]}, "run_times": {"this_property": ["Our DFT code, r²SCAN single point with density of states (10 atoms, 432 k-points, 2,420-point k-mesh for the density of states): 16 s on 16 vCPUs (AMD EPYC)."]}}